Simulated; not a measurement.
{"formula": "Tl3USe4", "space_group": "P2/c", "property": "Bader charges", "method": {"name": "r²SCAN+rVV10, with Bader's analysis of the density", "program": "our DFT code", "known_error": "In our tests on over 100 crystals, our DFT code's and VASP's mean charges of an element differed by 0.01 e in the median, and by about 0.3 e at most, in perchlorates, where our DFT code's match a calculation with all the electrons."}, "notes": ["Sites are numbered by element in the order of the structure's list, and are given only where an element's atoms differ by 0.05 e or more.", "A Bader charge is not an oxidation state: in a salt it's usually smaller, and in an alloy it also counts how the atoms share the space.", "Our own script averages the atoms' charges, and gives any maximum of the density on a bond between two like atoms of a non-metal or metalloid to those atoms.", "The values leave out spin–orbit coupling.", "The remaining notes are on the crystal's structure and ground state.", "A partly filled 5f shell has several states in r²SCAN, and a calculation can end in one that is up to 0.1 eV per atom above the lowest, with another gap and another ranking of the magnetic orders.", "The ground state's moments on uranium are the spins alone, without the orbital moments that spin–orbit coupling brings. The real moments on uranium, and their order, may be quite different, or they may vanish.", "r²SCAN puts the filled 5f levels of uranium too high and the empty ones too low, so the real gap may be much wider than r²SCAN's.", "With spin–orbit coupling a gap in r²SCAN+rVV10 is usually too narrow, so it needn't be nearer the real one than the gap without.", "r²SCAN+rVV10 can choose the wrong magnetic order, or give one to a crystal that really has none."], "caution": "The crystal's structure or ground state is in some doubt; see the notes after the results.", "structure": {"cell": {"a": 7.898, "b": 8.936, "c": 7.372, "beta": 109.03}, "sites": [["Tl", "2e", 0, 0.1006, 0.25], ["Tl", "2e", 0, 0.6189, 0.25], ["Tl", "2f", 0.5, 0.8915, 0.25], ["U", "2f", 0.5, 0.3832, 0.25], ["Se", "4g", 0.2781, 0.172, 0.0404], ["Se", "4g", 0.2989, 0.3937, 0.503]], "relaxed_in": "r²SCAN+rVV10", "starting_structure": "a calculated one from the Alexandria database"}, "values": {"mean_charges_e": {"Tl": 0.56, "U": 1.96, "Se": -0.91}, "charges_of_unlike_sites_e": {"Tl1": 0.59, "Tl2": 0.55, "Tl3": 0.53}, "mean_basin_volumes_Å3": {"Tl": 31.5, "U": 20.2, "Se": 32.8}}, "ground_state": {"method": "r²SCAN+rVV10", "program": "our DFT code", "energy_above_hull_meV_per_atom": 10, "magnetic_order": "antiferromagnetic"}, "notes_on_the_results": {"notes": ["The remaining notes are on the crystal's structure and ground state.", "The ground state's band edges weren't searched for again with spin–orbit coupling, so its gap with that may be too wide."]}, "run_times": {"this_property": ["Our DFT code, r²SCAN+rVV10 single point with Bader charges (32 atoms, 60 k-points, spin-polarised): 4.3 min on 16 vCPUs (Intel Xeon)."]}}